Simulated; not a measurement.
{"formula": "MgIn6Ga8", "space_group": "R-3", "property": "plasma frequency and Fermi velocity", "method": {"name": "r²SCAN", "program": "The DFT code and BoltzTraP2 26.3.1", "known_error": "In our tests on 28 metals, its plasma frequencies missed the measured ones by 13% in the median and were mostly too high, most of all in the magnets Fe and FeSn, at 1.7 and 2.6 times the measured."}, "notes": ["BoltzTraP2 interpolated the bands from 7218 irreducible k-points. The sums over the Fermi surface are at 300 K, without spin–orbit coupling. The plasma frequency is Drude's, unscreened. All electrons are taken to have one mean free path λ, which isn't calculated. Correlations that make electrons heavier are left out."], "caution": "The crystal's structure or ground state is in some doubt; see the notes after the results.", "values": {"plasma_frequency_eV": 5.96, "rms_fermi_velocity_1e5_m_per_s": 8.62, "resistivity_times_mean_free_path_1e-16_ohm_m2": 12.8, "lowest_plasma_frequency_eV": 5.79, "highest_plasma_frequency_eV": 6.3, "resistivity_times_mean_free_path_along_best_axis_1e-16_ohm_m2": 11.6, "resistivity_times_mean_free_path_along_worst_axis_1e-16_ohm_m2": 13.5}, "structure": {"cell": {"a": 8.836, "c": 14.467}, "sites": [["Mg", "3a", 0, 0, 0], ["In", "18f", 0.1646, 0.2439, 0.1901], ["Ga", "6c", 0, 0, 0.4108], ["Ga", "18f", 0.0974, 0.7918, 0.6683]], "relaxed_in": "r²SCAN", "starting_structure": "a calculated one from the Alexandria database"}, "ground_state": {"method": "r²SCAN", "program": "dft", "energy_above_hull_meV_per_atom": 76, "magnetic_order": "none"}, "notes_on_the_results": {"notes": ["The plasma frequency is 5.79 eV in the ab plane and 6.30 along c, with a root mean square of 5.96. On their own k-mesh, these sums have 0.40 states per eV and atom at the Fermi level.", "The resistivity times λ is 13.5 × 10⁻¹⁶ Ω m² in the ab plane and 11.6 along c, with a harmonic mean of 12.8.", "The remaining notes are on the crystal's structure and ground state.", "The crystal's relaxation moved far from the starting structure."]}, "run_times": {"this_property": ["r²SCAN single point with band energies, 15 runs (15 atoms, 162 k-points): from 12 s (bands at 46 k-points) to 2.8 min (bands at 1,369 k-points) on 16 vCPUs, summing to 17 min.", "BoltzTraP2, band interpolation and Boltzmann transport, 5 runs (15 atoms): from 4 s (6 bands, 46 irreducible k-points) to 56 s (7 bands, 2,738 irreducible k-points) on 4 vCPUs (AMD EPYC), summing to 89 s.", "BoltzTraP2, band interpolation and Boltzmann transport (15 atoms, 7 bands, 7,218 irreducible k-points): 3.9 min on 32 vCPUs (AMD EPYC).", "Together these used 6.7 vCPU-hours."]}}